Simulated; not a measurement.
{"formula": "Ce3Ti2N6", "space_group": "I4/mmm", "property": "magnetic ground state among collinear orders", "method": {"name": "r²SCAN", "program": "dft", "known_error": "On compounds of Ce, Yb and the actinides in our tests, it told rightly whether a magnet has a net moment or is an antiferromagnet in 29 of 41, and gave moments to 30 of 43 that have no magnetic order. Its competing phases and elements may have used any of our builds. Put on one zero, their energies agreed within 0.13 meV per atom in nine of ten, but about one magnetic run in fifty ended in another state."}, "notes": ["The moments are spins alone, and a site's is that within a sphere whose radius is about 0.4 of its atom's shortest bond.", "A label such as Ce2 counts that element's sites, in the structure's order.", "r²SCAN leaves the 4f electron of trivalent Ce at the Fermi level, which can make an insulator a metal. A partly filled 4f shell has several states in r²SCAN, and a calculation can end in one that is up to 0.1 eV per atom above the lowest.", "Beside the open 4f shell of trivalent Ce, Eu or Yb, the gap in r²SCAN usually opens at the 4f levels, and was 4 to 8 times too narrow in our tests on five oxides.", "The moment on Ce is the spin alone, without the orbital moment, which opposes the spin and is usually larger."], "caution": "Some of these results are doubtful; see the notes after them.", "values": {"magnetic_order": "antiferromagnetic", "kind_of_order_is_decided_in_this_method": true, "net_moment_μB_per_formula_unit": 0.0, "site_moments_μB": {"Ce2": [0.8, -0.8], "Ti": [0.04, -0.04]}, "list_of_orders": [{"order": "the ground state's order (spins opposed in none of the Ce2–Ce2 pairs at 3.88 Å, none at 5.55 Å and all at 7.00 Å)", "energy_meV_per_magnetic_atom": -7.9}, {"order": "spins opposed in all of the Ce2–Ce2 pairs at 3.88 Å, none at 5.55 Å and all at 7.00 Å", "energy_meV_per_magnetic_atom": -6.4}, {"order": "spins opposed in half of the Ce2–Ce2 pairs at 3.88 Å, all at 5.55 Å and all at 7.00 Å", "energy_meV_per_magnetic_atom": -2.2}, {"order": "spins opposed in half of the Ce2–Ce2 pairs at 3.88 Å, none at 5.55 Å and all at 7.00 Å", "energy_meV_per_magnetic_atom": -1.4}, {"order": "parallel spins", "energy_meV_per_magnetic_atom": 0}]}, "structure": {"cell": {"a": 3.921, "c": 19.418}, "sites": [["Ce", "2a", 0, 0, 0], ["Ce", "4e", 0, 0, 0.1802], ["Ti", "4e", 0, 0, 0.4005], ["N", "4e", 0, 0, 0.3021], ["N", "8g", 0, 0.5, 0.0787]], "relaxed_in": "r²SCAN", "starting_structure": "a calculated one, made by putting other elements into a structure from the Materials Project or the Crystallography Open Database and relaxing it with the learned potential PET-OMat"}, "ground_state": {"method": "r²SCAN", "program": "dft", "energy_above_hull_meV_per_atom": 0}, "notes_on_the_results": {"notes": ["By their coarse meshes of k-points, the list's energies can be several meV off.", "Spins are parallel out to 6.77 Å, and opposed in all of the Ce2–Ce2 pairs at 7.00 Å and in none at 7.84 Å. The spins form (001) layers 2.7 to 7.0 Å apart, two up and two down. The pairs that N bridges at over 140° are Ce–N–Ce at 5.55 Å (166°), all parallel.", "This is the lowest state found from nine collinear starts. The list's distances and energies, per magnetic atom, are from rougher runs with fewer k-points, on the structure relaxed from parallel spins. With the full k-points, and relaxed only where that promised a gain, this state lies 7.8 meV per magnetic atom below parallel spins. Relaxing this order promised next to no gain, so its structure is the one to which the parallel start relaxed. The list leaves out further states, from −0.1 up. The atoms that count as magnetic here are 2/3 of the Ce."]}}